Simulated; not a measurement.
{"formula": "CaAg5In7", "space_group": "Imm2", "property": "optical response and colour of a metal", "method": {"name": "r²SCAN", "program": "dft", "known_error": "In our tests on 21 metals, its reflectance near 633 nm missed the measured one by 4 percentage points in the median, but by 19 to 28 in copper, TiN and AuAl₂, and in an earlier test by 38 in VN."}, "notes": ["The spectrum is that of independent particles, without local fields or spin–orbit coupling. The free electrons' damping isn't calculated, but taken as 0.1 eV. The transitions between bands are smeared by 0.1 eV, and their lifetimes, which would smooth peaks and dips, are left out.", "A reflectance is a flat surface's at normal incidence, and the colour is that of its mirror reflection in daylight. They and ε are means over polarisations. The film is free-standing and has that mean ε, and the sunlight is AM1.5G. The sphere is far smaller than the wavelength, and a value for a range is a mean over photon energy.", "r²SCAN puts the filled d bands of Ag too high, so any transitions from them begin too low, in a true metal by some tenths of an eV.", "The lowest plasmon is taken as the first energy at which ε₁ rises through zero with an ε₂ under 2, or under 5 if that zero is sharp. The strongest peak of energy loss can lie far higher. Over 8 eV ε₁ often grazes zero, so the plasmon can be many eV wide, and another zero could have counted. Its energy hasn't been tested against measurement."], "values": {"unscreened_plasma_energy_of_free_electrons_eV": 4.88, "polarisation_of_plasmon_and_onset": "none, as they are those of the mean ε", "lowest_plasmon_eV": 10.61, "interband_onset_eV": null, "reflectance_percent": {"450 nm": 73, "550 nm": 74, "633 nm": 75, "650 nm": 76}, "permittivity_at_633_nm": {"ε1": -21, "ε2": 23}, "interband_ε2": {"0.5 eV": 124, "0.75 eV": 87, "1 eV": 72, "1.25 eV": 53, "1.5 eV": 42, "2 eV": 22, "3 eV": 9.8, "5 eV": 2.8}, "plasmonic_quality_−ε1/ε2_at_633_nm": 0.92, "colour_CIELAB": {"L*": 89, "a*": 1, "b*": 1, "C*": 1}, "sunlight_absorbed_by_an_opaque_piece_percent": 24, "daylight_through_a_10_nm_film_percent": 17, "width_of_hyperbolic_range_eV": 0.0, "absorption_of_a_small_sphere_in_water_um2_per_um3": {"400 to 700 nm": 11, "700 to 1350 nm": 2.4}, "mean_interband_ε2_from_800_to_2500_nm": 72}, "structure": {"cell": {"a": 5.849, "b": 9.913, "c": 9.801}, "sites": [["Ca", "2a", 0, 0, 0], ["Ag", "2b", 0, 0.5, 0.2741], ["Ag", "8e", 0.2482, 0.2492, 0.7485], ["In", "2a", 0, 0, 0.3503], ["In", "2a", 0, 0, 0.6554], ["In", "2b", 0, 0.5, 0.729], ["In", "4d", 0, 0.301, 0.4928], ["In", "4d", 0, 0.3436, 0.0075]], "relaxed_in": "r²SCAN", "starting_structure": "a calculated one from the Alexandria database"}, "ground_state": {"method": "r²SCAN", "program": "dft", "energy_above_hull_meV_per_atom": 20, "magnetic_order": "none"}, "notes_on_the_results": {"notes": ["The free electrons' plasma energy is 4.88 eV (4.9 along a, 4.8 along b and 4.9 along c). With the transitions between bands, the lowest plasmon lies at 10.61 eV, where the mean ε₁ rises through zero and ε₂, with the free electrons' part, is 0.87.", "The mean ε₂ of the transitions between bands is already over 1 at 0.3 eV, the lowest energy that is looked at, so no onset is given. A clear window, in which it stays under 1 just above the plasmon, is looked for only where the plasmon lies under 5 eV.", "At 633 nm, depending on the polarisation, it reflects 77% along a, 75% along b and 74% along c, a contrast of 2 points by the unrounded values.", "The absorption of a small sphere of it in water has no strong, clear peak between 0.5 and 5 eV, but rises to 183 μm² per μm³ by 5 eV. The sphere's plasmon needs ε₁ near −3.5 and a small ε₂."]}, "run_times": {"this_property": ["r²SCAN single point with independent-particle optics (13 atoms, 256 k-points, 128-point k-mesh for the optics, 186 bands, k·p interpolation between the k-points): 4.0 min on 4 vCPUs (AMD EPYC)."]}}